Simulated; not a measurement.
{"formula": "SrMg2Au", "space_group": "Cmcm", "property": "electric field gradients and quadrupole couplings", "method": {"name": "r²SCAN", "program": "dft", "known_error": "These runs use's own PAW data, which differ from the ground state's."}, "notes": ["The gradients are for atoms at rest. Vzz is the tensor's principal value of largest size. A coupling is the size of eQVzz/h, for the isotope's tabulated quadrupole moment Q (Stone, IAEA, INDC(NDS)-0833, 2021).", "Spin–orbit coupling is left out, which can move the gradients at and beside Au. In our tests it moved some heavy elements' by next to nothing, and Bi's in Bi₂Se₃ by over half."], "caution": "Some of these results are doubtful; see the notes after them.", "structure": {"cell": {"a": 4.408, "b": 11.366, "c": 8.356}, "sites": [["Sr", "4c", 0, 0.0526, 0.25], ["Mg", "8f", 0, 0.3362, 0.0583], ["Au", "4c", 0, 0.7702, 0.25]], "relaxed_in": "r²SCAN", "starting_structure": "a calculated one from the Materials Cloud three-dimensional crystals database, as copied in the data set Massive Atomic Diversity"}, "values": {"sites": {"Sr": {"Vzz_1e21_V_per_m2": 4.58, "asymmetry": 0.71, "isotope": "87Sr", "quadrupole_coupling_size_MHz": 33.8, "highest_NQR_line_MHz": 5.39}, "Mg": {"Vzz_1e21_V_per_m2": 1.04, "asymmetry": 0.79, "isotope": "25Mg", "quadrupole_coupling_size_MHz": 5.0, "highest_NQR_line_MHz": 1.37}, "Au": {"Vzz_1e21_V_per_m2": 17.6, "asymmetry": 0.92, "Vzz_axis": "along b", "isotope": "197Au", "quadrupole_coupling_size_MHz": 232, "highest_NQR_line_MHz": 131}}}, "ground_state": {"method": "r²SCAN", "program": "dft", "energy_above_hull_meV_per_atom": 0, "magnetic_order": "none"}, "notes_on_the_results": {"notes": ["By Löwdin's projections in the DFT code, Au's d orbitals hold 9.77 electrons, and dxy + dx²−y² − (dxz + dyz)/2 − dz² is +0.01, with z along the axis of Vzz. These counts move charge from anions to cations, so they compare only between sites with like neighbours, and to about 0.03 electron. A positive imbalance makes Vzz more positive, but uneven p orbitals, which aren't counted, often outweigh it.", "The gradient at Au is less sure than the known error says. Those of linear gold(I) were 11 to 38% too small, and those of square-planar gold(III) up to 1.9 mm/s off, most of all where the measured one is near zero.", "At Sr and Mg, a coarser mesh of k-points may change the gradient by up to a quarter, or by 0.04 × 10²¹ V/m² where it is small.", "Where the asymmetry is near 1, Vzz's sign and axis say little."]}, "run_times": {"this_property": ["r²SCAN single point with electric field gradients (8 atoms, 1,920 k-points): 97 s on 4 vCPUs (Intel Xeon).", "r²SCAN single point with electric field gradients on a coarser k-mesh as a check (8 atoms, 864 k-points): 50 s on 4 vCPUs (Intel Xeon).", "r²SCAN single point (8 atoms, 480 k-points): 41 s on 4 vCPUs (AMD EPYC).", "Together these used 13 vCPU-minutes."]}}